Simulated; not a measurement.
{"conductor": "Ni2Si (δ phase)", "space_group": "Pnma (62)", "shape": "a free-standing wire along [100]", "atoms_in_the_bare_cut's_repeat": "Ni10Si5", "nominal_diameter_nm_at_r²SCAN's_lattice": 0.64, "series": ["The wires of Ni2Si (δ phase) along [100]"], "about": "The ballistic conductance counts the channels that are open along the current, with the atoms at rest. It's the most that this perfect periodic structure could pass, with ideal contacts, and isn't a resistivity: a real line conducts far less once it's longer than a mean free path, and roughness can scatter its surface's states most.", "method": "Plane-wave PAW DFT in VASP, in r²SCAN, PBEsol and RPBE, at 450 eV, with the datasets Si and Ni, about 11 Å of vacuum and no dipole correction. The structure is r²SCAN's, and in PBEsol and RPBE it's scaled evenly to that method's own bulk volume, without being relaxed again. The self-consistent run, which gives the work function, has a Gaussian smearing of 0.06 eV, and k-points that span 60 Å or more. In its fixed potential we took the bands and their slopes at 39 k-points in r²SCAN, on a mesh that is 3 times as fine near the Fermi level. Our own script then continued each level linearly across its cell of that mesh, found the chemical potential at 300 K, and averaged the number of open channels over the electrons' energies. The bulk's values are calculated likewise, along the same direction. The nominal diameter and cross-section are those of a cylinder that holds the conductor's atoms at the bulk's mean volume for an atom. The excess energy is at 0 K, over as much of the bulk crystal as its atoms make. 1 fΩ m² is 10⁻¹⁵ Ω m², and one quantum is 77.5 µS.", "structure_found_by": "Of the round cuts of about this diameter through the crystal, we took the one that breaks the fewest bonds for its girth and keeps near the formula, by a count of bonds and not by DFT. It keeps r²SCAN's bulk lattice along its axis, in the shortest repeat. PBEsol relaxed all its atoms, both as cut and from a shaken start with no symmetry. The shaken one ended no lower, to within 6 meV, so r²SCAN then relaxed the other. Longer repeats and other packings weren't searched, so it needn't be the lowest form, and a real wire might reconstruct or break up. r²SCAN's relaxation has 0.1 eV of smearing, and k-points that span 80 Å or more. With those it also tried a start with parallel moments and one with mixed signs. The cell is 0.037 eV lower with moments, so it was relaxed again with them, and the other methods start from those. Each method's final run also started from larger moments, whose state is taken, with no further relaxation, if it's over 3 meV lower. r²SCAN was also searched again with its final run's settings, from parallel and mixed moments, and the lowest settled state is taken if it's over 3 meV lower, in that method alone and with no further relaxation. Another magnetic order may be lower still.", "tests": "Our sums gave free electrons' exact conductance within 1% in one, two and three dimensions, but they can miscount at a node or a small gap, usually upwards, unless the mesh there is very fine. Several metals' bulk conductances are within about 1% of those that a second code, our DFT code, gave by another method, and CoSi's and CuAl2's within 3%. A finer mesh moved most tested bulks' by at most about 1%. In six wires, of Cu, Ru, Mo, NiAl, CoSi and NbAs, a cutoff of 600 eV, 5 Å more vacuum or denser k-points in the self-consistent run moved r²SCAN's conductance by at most 1.3%, its excess energy by 0.2% and its work function by 0.09 eV (2%). Two other settings matter more. ", "lab_check": "The conductance hasn't been checked against measurements. The work functions missed our check, on 24 clean faces of ten elements, in films of 1.5 nm or more, against Derry, Kern and Worth's recommended values (as arXiv:1902.07811 quotes them). On average r²SCAN's were 0.28 eV (5.9%) off, PBEsol's 0.20 eV (4.2%) and RPBE's 0.41 eV (8.7%), mostly too low, where our mark was 5%. Their changes between faces were 38 to 43% off, against a mark of 35%, though about 89% had the right sign.", "doubts": ["Some of these results are doubtful; see the notes after them."], "results": {"r²SCAN": {"ballistic_conductance_along": {"[100]": {"in_quanta_of_2e2_over_h": 1.92, "per_area_of_the_cross_section_per_fOhm_m2": 0.458, "the_bulk's_per_fOhm_m2": 0.68, "over_the_bulk's": 0.674, "quanta_with_the_chemical_potential_shifted_by_eV": {"-0.2": 2.17, "-0.1": 2.36, "+0.1": 2.51, "+0.2": 2.59}, "percent_in_the_up_spin": 57, "conductivity_over_the_bulk's_if_all_states_had_one_lifetime": 0.453}}, "density_of_states_at_the_chemical_potential_per_eV_and_atom_of_the_conductor": 0.466, "the_bulk's_density_of_states": 0.499, "work_function_eV": 4.71, "excess_energy_eV_per_atom": 1.044, "excess_energy_per_nominal_surface_J_m2": 2.52, "moments_in_the_atoms'_spheres_muB": {"least": -0.14, "most": 0.68, "sum": 1.24}}, "PBEsol": {"lengths_scaled_by": 0.9987, "ballistic_conductance_along": {"[100]": {"in_quanta_of_2e2_over_h": 2.19, "per_area_of_the_cross_section_per_fOhm_m2": 0.525, "the_bulk's_per_fOhm_m2": 0.686, "over_the_bulk's": 0.765, "quanta_with_the_chemical_potential_shifted_by_eV": {"-0.2": 2.09, "-0.1": 1.38, "+0.1": 2.68, "+0.2": 2.99}, "conductivity_over_the_bulk's_if_all_states_had_one_lifetime": 0.373}}, "density_of_states_at_the_chemical_potential_per_eV_and_atom_of_the_conductor": 0.84, "the_bulk's_density_of_states": 0.523, "work_function_eV": 4.76, "excess_energy_eV_per_atom": 1.091, "excess_energy_per_nominal_surface_J_m2": 2.64, "moments_in_the_atoms'_spheres_muB": "none"}, "RPBE": {"lengths_scaled_by": 1.0194, "ballistic_conductance_along": {"[100]": {"in_quanta_of_2e2_over_h": 2.11, "per_area_of_the_cross_section_per_fOhm_m2": 0.486, "the_bulk's_per_fOhm_m2": 0.659, "over_the_bulk's": 0.738, "quanta_with_the_chemical_potential_shifted_by_eV": {"-0.2": 2.26, "-0.1": 1.73, "+0.1": 2.55, "+0.2": 2.99}, "percent_in_the_up_spin": 61, "conductivity_over_the_bulk's_if_all_states_had_one_lifetime": 0.39}}, "density_of_states_at_the_chemical_potential_per_eV_and_atom_of_the_conductor": 0.819, "the_bulk's_density_of_states": 0.561, "work_function_eV": 4.56, "excess_energy_eV_per_atom": 0.865, "excess_energy_per_nominal_surface_J_m2": 2.01, "moments_in_the_atoms'_spheres_muB": {"least": 0.0, "most": 0.23, "sum": 0.47}}}, "agreement_on_the_conductance_per_area": {"[100]": {"range_across_methods_as_percent_of_their_mean": 14, "it_is": "below the bulk's in every method"}}, "inside_the_wire": {"about": "In r²SCAN. The shares of the conductance along [100] weigh each state by its projections on the atoms' spheres, which favour d orbitals.", "a_bond_joins_atoms_of_the_ideal_cut_within_A": 2.78, "percent_of_the_bulk's_bonds_lost": 36, "mean_change_in_a_bond's_length_percent": -1.3, "widest_distance_across_between_nuclei_A": 5.5, "percent_of_atoms_that_lost_a_bond": 87, "percent_of_the_conductance_on_those": 92}, "structure_in_r²SCAN": {"repeat_A": [[4.9354, 0.0, 0.0]], "currents'_directions": {"[100]": [1.0, 0.0, 0.0]}, "atoms_A": [["Ni", 1.517, 4.325, 7.821], ["Si", 3.808, 4.556, 7.89], ["Ni", 5.106, 4.803, 5.902], ["Ni", 3.005, 2.572, 7.032], ["Si", 0.56, 2.55, 6.893], ["Ni", 2.675, 4.792, 5.791], ["Ni", -0.044, 2.968, 9.067], ["Ni", 3.826, 6.646, 6.849], ["Si", 1.405, 6.526, 6.925], ["Ni", 2.477, 2.914, 9.422], ["Ni", 0.114, 6.142, 8.845], ["Si", 1.258, 4.676, 10.182], ["Ni", 2.581, 6.232, 8.906], ["Ni", 3.755, 4.705, 10.325], ["Si", 3.963, 3.091, 5.063]], "their_moments_muB": [0.16, 0.0, 0.02, 0.0, 0.01, -0.09, 0.07, -0.13, 0.0, 0.67, 0.02, 0.01, 0.04, 0.41, -0.02]}, "notes_on_the_results": {"doubts": ["An atom moved by 0.6 Å from the ideal cut, so this has partly rebuilt itself, and may no longer have the named faces or the crystal's packing.", "It has moments in r²SCAN, unlike the bulk in these runs. r²SCAN tends to overestimate a metal's moments, so they may be too large or spurious.", "The methods differ by over half on the largest moment, which is part of their spread."]}, "run_times": ["r²SCAN relaxation of a bulk crystal, in VASP, 2 runs (12 atoms): 238 to 908 s each on 16 vCPUs (AMD EPYC, Intel Xeon).", "r²SCAN bands of a bulk crystal, in VASP (12 atoms): 1,450 s on 32 vCPUs (AMD EPYC).", "PBEsol relaxation of a bulk crystal, in VASP, 2 runs (12 atoms): 142 to 375 s each on 16 vCPUs (AMD EPYC, Intel Xeon).", "PBEsol bands of a bulk crystal, in VASP (12 atoms): 444 s on 32 vCPUs (AMD EPYC).", "RPBE relaxation of a bulk crystal, in VASP, which ended unfinished (12 atoms): 739 s on 16 vCPUs (Intel Xeon).", "RPBE relaxation of a bulk crystal, in VASP (12 atoms): 558 s on 16 vCPUs (AMD EPYC).", "RPBE bands of a bulk crystal, in VASP (12 atoms): 867 s on 32 vCPUs (AMD EPYC).", "PBEsol relaxation of a wire, in VASP, which ended unfinished (15 atoms): 619 s on 32 vCPUs (AMD EPYC).", "PBEsol relaxation of a wire, in VASP, 2 runs (15 atoms): 169 to 644 s each on 32 vCPUs (Intel Xeon).", "r²SCAN relaxation of a wire, in VASP, 2 runs (15 atoms): 457 to 739 s each on 32 vCPUs (AMD EPYC, Intel Xeon).", "r²SCAN single point of a wire, in VASP, 5 runs (15 atoms): 454 to 1,084 s each on 32 vCPUs (AMD EPYC, Intel Xeon).", "r²SCAN relaxation of a wire, in VASP, which ended unfinished (15 atoms): 1,900 s on 32 vCPUs (Intel Xeon).", "r²SCAN bands of a wire, in VASP (15 atoms): 1,540 s on 32 vCPUs (AMD EPYC).", "r²SCAN single point of a bulk crystal, in VASP (12 atoms): 875 s on 16 vCPUs (AMD EPYC).", "PBEsol bands of a wire, in VASP (15 atoms): 558 s on 32 vCPUs (AMD EPYC).", "PBEsol single point of a wire, in VASP (15 atoms): 199 s on 32 vCPUs (AMD EPYC).", "PBEsol single point of a bulk crystal, in VASP (12 atoms): 284 s on 16 vCPUs (AMD EPYC).", "RPBE bands of a wire, in VASP (15 atoms): 553 s on 32 vCPUs (AMD EPYC).", "RPBE single point of a wire, in VASP (15 atoms): 210 s on 32 vCPUs (AMD EPYC).", "RPBE single point of a bulk crystal, in VASP (12 atoms): 299 s on 16 vCPUs (Intel Xeon)."]}